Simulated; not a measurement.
{"formula": "Mg6Pd2Au", "space_group": "P-3m1", "property": "Bader charges", "method": {"name": "r²SCAN, with Bader's analysis of the density", "program": "our DFT code", "known_error": "In our tests on over 100 crystals, our DFT code's and VASP's mean charges of an element differed by 0.01 e in the median, and by about 0.3 e at most, in perchlorates, where our DFT code's match a calculation with all the electrons."}, "notes": ["Sites are numbered by element in the order of the structure's list, and are given only where an element's atoms differ by 0.05 e or more.", "A Bader charge is not an oxidation state: in a salt it's usually smaller, and in an alloy it also counts how the atoms share the space.", "Our own script averages the atoms' charges, and gives any maximum of the density on a bond between two like atoms of a non-metal or metalloid to those atoms.", "Electrons between the atoms, as in an electride, count as an atom's unless the density has a maximum there.", "The values leave out spin–orbit coupling."], "structure": {"cell": {"a": 4.625, "c": 8.754}, "sites": [["Mg", "2c", 0, 0, 0.3024], ["Mg", "2d", "1/3", "2/3", 0.0926], ["Mg", "2d", "1/3", "2/3", 0.4364], ["Pd", "2d", "1/3", "2/3", 0.7462], ["Au", "1a", 0, 0, 0]], "relaxed_in": "r²SCAN", "starting_structure": "a calculated one from the Alexandria database"}, "values": {"mean_charges_e": {"Mg": 1.47, "Pd": -3.24, "Au": -2.35}, "charges_of_unlike_sites_e": {"Mg1": 1.46, "Mg2": 1.56, "Mg3": 1.39}, "mean_basin_volumes_Å3": {"Mg": 7.0, "Pd": 42.7, "Au": 34.8}}, "ground_state": {"method": "r²SCAN", "program": "our DFT code", "energy_above_hull_meV_per_atom": 57, "magnetic_order": "none"}, "run_times": {"this_property": ["Our DFT code, r²SCAN single point with Bader charges (9 atoms, 648 k-points): 22 s on 4 vCPUs (Intel Xeon)."]}}